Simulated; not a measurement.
{"material": "amorphous SiO₂/largely crystalline HfO₂ with an oxide layer of 50% B and 50% In", "family": "dipole layers between amorphous silica and largely crystalline hafnia", "design": {"dopant": "B", "codopant": "In", "share": 50}, "added_cations_1e14_per_cm2": {"B": 3.63, "In": 3.63}, "method": "Learned potentials made this structure. NEP89 quenched the two films, and PET-MAD relaxed them, and then, with every mass set to 25 u, melted the middle of the stack at 5000 K, held it at 3200 K for 4.5 ps, cooled it to 1400 K in 9 ps and then to 100 K, and relaxed it. r²SCAN at 500 eV (PAW, Γ point, dipole correction) then relaxed it for up to 12 steps, towards 0.12 eV/Å. Atoms tagged 0 stayed where the potentials put them, and those tagged 2 moved as one body. The undoped stacks' and crystalline oxides' values were calculated beforehand in the DFT code, with the same PAW files. A threshold shift is the vacuum step of a blank, which is the same stack with a layer of HfO₂, less this stack's.", "check_against_measurements": "This method missed its check: for six elements, differences between mean shifts were 0.32 V off, where 0.25 was allowed and predicting no change gives 0.44. That supports a large change's direction, and not its size. The other quantities are unchecked. No measured shift was compared for B. No measured shift was compared for In.", "limits": "There is no silicon channel, gate metal or fixed charge, and the layer was put at the interface by hand. The potentials have no explicit long-range electrostatics. PET-MAD's energies favour large dipoles more than r²SCAN's do, so it probably exaggerates differences between layers. The slab's free faces can set its gap. The melt's height is fixed by an assumed volume for each oxide, which the added thickness mostly repeats.", "note": "This is one small glass. Its step scatters from glass to glass by 0.6 to 1.2 V, depending on the layer, so only the mean of many is a prediction. A state's shares are as the DFT code divides it among the atoms, and another division would give other shares.", "zero_of_the_shifts": "The blank only adds HfO₂ to HfO₂, which should shift nothing, yet its vacuum step lies 0.26 ± 0.05 V from that of the stack with no layer, for an unknown cause. So the zero of these shifts is unsure by about that much, and those from the blank were mostly more negative than the measured ones. This layer's mean shift is negative from the blank and positive from the stack with no layer, so the calculation doesn't show which way it moves a threshold.", "threshold_shift_of_all_cells_V": {"mean": -0.071, "standard_error": 0.074, "cells": 126, "mean_from_the_stack_with_no_layer": 0.189}, "r2SCAN": {"vacuum_step_hafnia_less_silica_eV": -0.14, "slab_gap_eV": 2.968, "highest_filled_state_shares": {"O": 0.96, "Si": 0.0, "Hf": 0.04, "B": 0.0, "In": 0.0}, "lowest_empty_state_shares": {"O": 0.56, "Si": 0.05, "Hf": 0.02, "B": 0.01, "In": 0.35}, "threshold_shift_V": -0.914, "largest_force_left_eV_per_angstrom": 0.104, "dopants": {"B": {"effective_coordination_number": 2.94, "oxygen_bond_angstrom": 1.37, "share_of_its_oxygens_on_Si": 0.3, "share_of_its_oxygens_on_Hf": 0.4}, "In": {"effective_coordination_number": 4.38, "oxygen_bond_angstrom": 2.103, "share_of_its_oxygens_on_Si": 0.36, "share_of_its_oxygens_on_Hf": 0.5}}, "Si_O_Si_bridges": 43, "oxygens_on_one_Si": 10, "O_O_bonds": 0}, "structure_from_the_learned_potentials": {"cell_angstrom": [10.5, 10.5, 29.0], "elements": "O Si O O O Si Si Si Si O O Si O O Si O O Si O O O Si O O O O O Si Si Si O O O O O Si O Si O Si O O O Si Si O O O Si Si O O Si O Si O O O O O O Si O O Si O O O O O O Si Hf O O Hf O Hf O Hf O O Hf O Hf O O O O O Hf Hf Hf O O Hf O O O Hf O Hf O Hf O O O O Hf Hf Hf Hf O Hf O O O Hf O O O O O Hf O Hf O O O O Hf O O O O Hf O O O O O Hf O O B B O In O O O O O O O B O In O In O In B O", "tags": "00010110100001111010110111100011010001011100000110011110100001100101011122221121112222111111222122112222111122111222211221212211111221112122221111111111111111111111", "positions_angstrom": [[9.705, 2.914, 5.404], [5.353, 4.503, 6.815], [2.316, 9.972, 5.929], [6.832, 3.206, 10.446], [0.91, 6.389, 7.745], [9.643, 5.369, 11.883], [5.467, 1.441, 13.79], [0.956, 6.766, 6.146], [2.517, 7.149, 11.644], [6.154, 0.969, 8.011], [7.594, 1.298, 5.842], [10.492, 2.656, 8.555], [0.578, 3.699, 7.459], [7.507, 8.477, 10.439], [3.894, 2.0, 11.42], [1.687, 7.195, 10.24], [4.373, 1.837, 9.865], [9.18, 1.547, 6.181], [5.04, 9.942, 10.196], [6.654, 5.392, 6.436], [0.636, 4.792, 11.608], [3.59, 9.74, 10.948], [1.204, 1.643, 8.933], [0.491, 0.915, 12.905], [8.281, 8.053, 14.771], [6.507, 0.327, 13.371], [3.1, 5.642, 11.788], [7.882, 5.614, 7.441], [3.874, 9.891, 6.466], [2.011, 6.292, 8.931], [8.642, 4.114, 12.023], [6.478, 6.004, 10.236], [5.508, 2.968, 6.298], [1.497, 7.464, 12.848], [10.183, 0.298, 5.831], [0.75, 9.684, 6.395], [4.953, 0.424, 5.763], [7.765, 7.02, 9.856], [9.308, 1.839, 7.78], [2.134, 4.507, 11.098], [10.326, 10.423, 10.487], [2.663, 3.035, 11.46], [0.666, 5.363, 5.323], [6.073, 1.426, 6.445], [3.725, 6.947, 6.628], [9.153, 5.271, 6.597], [5.13, 4.514, 8.436], [2.165, 4.767, 9.491], [8.413, 2.953, 10.922], [10.303, 4.247, 6.138], [4.221, 5.457, 6.171], [9.676, 3.143, 9.875], [0.999, 0.06, 9.366], [9.03, 9.669, 12.787], [6.366, 4.519, 9.55], [3.804, 10.355, 8.03], [8.614, 1.496, 11.618], [2.442, 7.147, 5.692], [4.506, 8.368, 6.391], [0.769, 9.697, 8.028], [0.193, 8.203, 5.929], [9.322, 9.201, 14.392], [10.015, 2.192, 16.158], [7.91, 7.113, 8.092], [4.909, 0.551, 8.98], [2.305, 9.913, 10.036], [7.689, 4.542, 8.663], [4.987, 2.388, 12.544], [3.37, 6.848, 8.224], [3.423, 0.508, 11.98], [9.075, 6.373, 10.717], [9.808, 0.423, 11.951], [0.854, 6.698, 23.239], [0.846, 2.696, 21.671], [0.854, 5.221, 21.855], [4.352, 1.444, 23.251], [9.183, 10.402, 15.426], [2.17, 0.196, 18.38], [2.604, 5.547, 23.671], [1.066, 2.938, 19.541], [0.764, 6.075, 15.352], [9.609, 9.193, 20.026], [6.101, 4.107, 22.145], [6.104, 0.295, 23.677], [0.85, 1.44, 23.251], [7.85, 10.474, 21.857], [2.65, 1.419, 19.926], [7.853, 1.056, 18.16], [2.353, 9.151, 19.727], [7.825, 3.786, 17.925], [6.593, 3.856, 16.313], [4.233, 2.7, 19.493], [7.852, 6.696, 23.242], [4.348, 7.944, 21.663], [0.852, 10.476, 21.849], [9.214, 5.181, 18.497], [2.601, 2.737, 23.625], [7.847, 2.697, 21.665], [0.502, 9.462, 17.846], [9.543, 0.282, 17.329], [6.104, 7.987, 23.619], [7.851, 1.445, 23.249], [4.353, 10.472, 21.862], [2.602, 4.105, 22.149], [9.499, 3.672, 19.992], [3.655, 8.293, 11.613], [4.312, 0.359, 17.742], [9.693, 6.635, 19.751], [6.102, 9.359, 22.147], [9.601, 9.361, 22.135], [6.209, 10.248, 18.282], [3.911, 1.846, 16.328], [5.114, 3.082, 17.515], [4.352, 6.692, 23.246], [2.596, 7.99, 23.616], [9.594, 2.741, 23.627], [7.848, 7.947, 21.656], [0.71, 8.079, 19.335], [0.356, 1.328, 18.578], [9.603, 5.552, 23.669], [4.351, 5.22, 21.856], [8.088, 3.244, 15.153], [9.602, 7.992, 23.606], [7.37, 7.401, 16.449], [4.348, 2.693, 21.666], [2.6, 9.358, 22.141], [6.416, 5.739, 15.923], [5.87, 1.32, 19.636], [2.601, 2.673, 14.933], [8.087, 9.046, 17.77], [8.02, 7.976, 19.6], [9.603, 0.297, 23.667], [6.102, 5.545, 23.67], [2.184, 0.501, 16.341], [2.714, 4.027, 20.047], [7.485, 2.584, 19.59], [2.597, 0.295, 23.67], [7.459, 6.505, 18.376], [7.851, 5.224, 21.854], [0.854, 7.946, 21.653], [6.099, 2.738, 23.62], [9.6, 4.109, 22.15], [6.019, 3.844, 20.034], [0.461, 4.256, 17.995], [9.379, 3.085, 15.347], [0.286, 6.524, 16.599], [2.661, 9.016, 14.259], [1.946, 0.638, 14.291], [0.381, 8.77, 14.463], [9.401, 6.342, 16.741], [5.618, 2.449, 15.082], [4.241, 0.567, 14.568], [5.72, 7.948, 13.428], [6.313, 9.104, 19.862], [9.788, 5.972, 13.412], [10.386, 5.408, 14.487], [2.647, 2.637, 17.811], [1.292, 3.411, 16.32], [1.044, 6.938, 17.617], [4.736, 8.997, 14.784], [10.308, 4.04, 14.785], [6.918, 9.059, 12.285], [1.536, 8.348, 13.881], [5.823, 8.802, 16.564]]}, "structure_after_r2SCAN": {"cell_angstrom": [10.5, 10.5, 29.0], "elements": "O Si O O O Si Si Si Si O O Si O O Si O O Si O O O Si O O O O O Si Si Si O O O O O Si O Si O Si O O O Si Si O O O Si Si O O Si O Si O O O O O O Si O O Si O O O O O O Si Hf O O Hf O Hf O Hf O O Hf O Hf O O O O O Hf Hf Hf O O Hf O O O Hf O Hf O Hf O O O O Hf Hf Hf Hf O Hf O O O Hf O O O O O Hf O Hf O O O O Hf O O O O Hf O O O O O Hf O O B B O In O O O O O O O B O In O In O In B O", "tags": "00010110100001111010110111100011010001011100000110011110100001100101011122221121112222111111222122112222111122111222211221212211111221112122221111111111111111111111", "positions_angstrom": [[9.705, 2.914, 5.404], [5.353, 4.503, 6.815], [2.316, 9.972, 5.929], [6.788, 3.252, 10.431], [0.91, 6.389, 7.745], [9.608, 5.473, 11.796], [5.425, 1.586, 13.719], [0.956, 6.766, 6.146], [2.499, 7.188, 11.638], [6.154, 0.969, 8.011], [7.594, 1.298, 5.842], [10.492, 2.656, 8.555], [0.578, 3.699, 7.459], [7.446, 8.491, 10.495], [3.862, 2.05, 11.35], [1.678, 7.208, 10.225], [4.334, 1.859, 9.799], [9.18, 1.547, 6.181], [5.023, 9.971, 10.202], [6.654, 5.392, 6.436], [0.6, 4.855, 11.607], [3.568, 9.776, 10.945], [1.204, 1.643, 8.933], [0.44, 1.063, 12.7], [8.053, 8.389, 14.542], [6.43, 0.414, 13.37], [3.062, 5.675, 11.805], [7.882, 5.614, 7.441], [3.874, 9.891, 6.466], [2.011, 6.292, 8.931], [8.61, 4.216, 11.949], [6.456, 6.043, 10.205], [5.508, 2.968, 6.298], [1.497, 7.552, 12.832], [10.183, 0.298, 5.831], [0.75, 9.684, 6.395], [4.953, 0.424, 5.763], [7.733, 7.075, 9.833], [9.308, 1.839, 7.78], [2.096, 4.545, 11.114], [10.231, 10.459, 10.376], [2.615, 3.062, 11.429], [0.666, 5.363, 5.323], [6.073, 1.426, 6.445], [3.725, 6.947, 6.628], [9.153, 5.271, 6.597], [5.13, 4.514, 8.436], [2.154, 4.778, 9.501], [8.38, 3.041, 10.869], [10.303, 4.247, 6.138], [4.221, 5.457, 6.171], [9.677, 3.193, 9.848], [0.977, 0.07, 9.354], [8.987, 9.803, 12.656], [6.355, 4.559, 9.541], [3.804, 10.355, 8.03], [8.528, 1.577, 11.525], [2.442, 7.147, 5.692], [4.506, 8.368, 6.391], [0.769, 9.697, 8.028], [0.193, 8.203, 5.929], [9.245, 9.419, 14.269], [9.802, 2.5, 15.962], [7.91, 7.113, 8.092], [4.909, 0.551, 8.98], [2.259, 9.923, 10.059], [7.689, 4.542, 8.663], [4.983, 2.477, 12.419], [3.37, 6.848, 8.224], [3.401, 0.571, 11.938], [9.082, 6.418, 10.582], [9.734, 0.525, 11.816], [0.653, 7.175, 23.004], [0.645, 3.173, 21.436], [0.653, 5.698, 21.62], [4.151, 1.921, 23.016], [9.186, 10.659, 15.248], [2.011, 0.604, 18.208], [2.403, 6.024, 23.436], [0.874, 3.362, 19.322], [0.661, 6.272, 15.23], [9.426, 9.638, 19.777], [5.9, 4.584, 21.91], [5.903, 0.773, 23.442], [0.649, 1.918, 23.015], [7.649, 10.952, 21.621], [2.466, 1.881, 19.714], [7.688, 1.466, 17.966], [2.175, 9.584, 19.56], [7.644, 4.207, 17.694], [6.435, 4.224, 16.096], [4.043, 3.186, 19.275], [7.651, 7.174, 23.006], [4.148, 8.422, 21.428], [0.651, 10.953, 21.614], [9.045, 5.598, 18.271], [2.4, 3.215, 23.39], [7.646, 3.174, 21.43], [0.372, 9.834, 17.652], [9.389, 0.636, 17.168], [5.904, 8.464, 23.384], [7.65, 1.923, 23.014], [4.152, 10.949, 21.627], [2.401, 4.582, 21.914], [9.304, 4.127, 19.764], [3.639, 8.32, 11.577], [4.12, 0.733, 17.53], [9.506, 7.068, 19.526], [5.901, 9.836, 21.912], [9.4, 9.839, 21.9], [6.034, 10.677, 18.079], [3.772, 2.21, 16.13], [4.94, 3.499, 17.281], [4.152, 7.169, 23.011], [2.395, 8.467, 23.381], [9.393, 3.218, 23.392], [7.647, 8.424, 21.421], [0.546, 8.479, 19.15], [0.189, 1.726, 18.378], [9.402, 6.029, 23.434], [4.15, 5.698, 21.621], [7.938, 3.646, 14.92], [9.401, 8.469, 23.371], [7.162, 7.751, 16.264], [4.148, 3.17, 21.431], [2.4, 9.835, 21.906], [6.226, 6.1, 15.722], [5.664, 1.77, 19.392], [2.479, 2.989, 14.699], [7.921, 9.45, 17.545], [7.846, 8.405, 19.382], [9.402, 0.774, 23.432], [5.901, 6.023, 23.434], [1.972, 0.914, 16.164], [2.499, 4.493, 19.8], [7.286, 3.019, 19.367], [2.396, 0.772, 23.435], [7.293, 6.909, 18.166], [7.65, 5.701, 21.618], [0.653, 8.423, 21.417], [5.898, 3.215, 23.385], [9.399, 4.586, 21.915], [5.83, 4.297, 19.787], [0.251, 4.612, 17.729], [9.208, 3.394, 15.128], [0.139, 6.849, 16.411], [2.481, 9.291, 14.155], [1.856, 0.93, 14.12], [0.227, 8.809, 14.359], [9.24, 6.734, 16.487], [5.561, 2.654, 14.956], [4.122, 0.814, 14.471], [5.518, 8.062, 13.453], [6.137, 9.545, 19.641], [9.683, 6.22, 13.259], [10.289, 5.655, 14.332], [2.5, 3.053, 17.589], [1.12, 3.676, 16.107], [0.865, 7.295, 17.438], [4.521, 9.234, 14.703], [10.199, 4.28, 14.548], [6.877, 9.056, 12.384], [1.424, 8.508, 13.799], [5.631, 9.138, 16.45]]}, "run_times": ["melt and quench of 2 cells with the learned potential PET-MAD, 64 runs (164 atoms): 2,041 to 6,182 s each on 4 vCPUs (AMD EPYC, Intel Xeon).", "r²SCAN relaxation, 128 runs (164 atoms): 115 to 1,090 s each on 16 vCPUs (AMD EPYC, Intel Xeon).", "HSE06 single point, 4 runs (164 atoms): 442 to 849 s each on 16 vCPUs (AMD EPYC, Intel Xeon)."]}